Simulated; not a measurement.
{"formula": "MnTi(PO4)2", "space_group": "R3", "property": "electric field gradients and quadrupole couplings", "method": {"name": "r²SCAN+U (U = 1.7 eV on Mn and 1.4 eV on Ti)", "program": "dft", "known_error": "In our tests on 74 crystals, none a known magnet or with a U, 83 quadrupole couplings lay typically 10% from the measured ones, but small ones can be far off, and in four salts with nearly degenerate d orbitals Fe's Mössbauer splittings were mostly 1.6 to 3 times too large."}, "notes": ["The gradients are for atoms at rest. Vzz is the tensor's principal value of largest size. A coupling is the size of eQVzz/h, for the isotope's tabulated quadrupole moment Q (Stone, IAEA, INDC(NDS)-0833, 2021). A site's number counts its element's sites in the structure's order.", "The gradients are those of the magnetic state, whose order, uneven filling of the orbitals or slight distortion can give a site a gradient or an asymmetry that the structure's symmetry forbids. Where it makes a site's atoms differ, the largest is given. An NQR line leaves out the hyperfine field of that order, which would split it.", "The remaining notes are on the crystal's structure and ground state.", "In our tests on oxides of divalent Mn or Ni, the gap in r²SCAN with a U was mostly too narrow, by up to 1.8 eV.", "r²SCAN+U can choose the wrong magnetic order, or give one to a crystal that really has none."], "caution": "The crystal's structure or ground state is in some doubt; see the notes after the results.", "values": {"sites": {"Mn1": {"Vzz_1e21_V_per_m2": -2.61, "asymmetry": 0.0, "Vzz_axis": "along c", "isotope": "55Mn", "quadrupole_coupling_size_MHz": 20.8, "highest_NQR_line_MHz": 6.24}, "Mn2": {"Vzz_1e21_V_per_m2": 2.92, "asymmetry": 0.0, "Vzz_axis": "along c", "isotope": "55Mn", "quadrupole_coupling_size_MHz": 23.3, "highest_NQR_line_MHz": 6.99}, "Mn3": {"Vzz_1e21_V_per_m2": -4.22, "asymmetry": 0.0, "Vzz_axis": "along c", "isotope": "55Mn", "quadrupole_coupling_size_MHz": 33.7, "highest_NQR_line_MHz": 10.1}, "Ti1": {"Vzz_1e21_V_per_m2": -0.057, "asymmetry": 0.0, "isotope": "49Ti", "quadrupole_coupling_size_MHz": 0.341, "highest_NQR_line_MHz": 0.073}, "Ti2": {"Vzz_1e21_V_per_m2": 0.54, "asymmetry": 0.0, "isotope": "49Ti", "quadrupole_coupling_size_MHz": 3.24, "highest_NQR_line_MHz": 0.694}, "Ti3": {"Vzz_1e21_V_per_m2": 0.35, "asymmetry": 0.0, "isotope": "49Ti", "quadrupole_coupling_size_MHz": 2.09, "highest_NQR_line_MHz": 0.447}, "P1": {"Vzz_1e21_V_per_m2": -3.39, "asymmetry": 0.33}, "P2": {"Vzz_1e21_V_per_m2": -2.47, "asymmetry": 0.71}, "O1": {"Vzz_1e21_V_per_m2": 8.47, "asymmetry": 0.19, "isotope": "17O", "quadrupole_coupling_size_MHz": 5.24, "highest_NQR_line_MHz": 1.56}, "O2": {"Vzz_1e21_V_per_m2": 9.24, "asymmetry": 0.62, "isotope": "17O", "quadrupole_coupling_size_MHz": 5.72, "highest_NQR_line_MHz": 1.61}, "O3": {"Vzz_1e21_V_per_m2": 9.27, "asymmetry": 0.72, "isotope": "17O", "quadrupole_coupling_size_MHz": 5.74, "highest_NQR_line_MHz": 1.59}, "O4": {"Vzz_1e21_V_per_m2": 10.0, "asymmetry": 0.04, "isotope": "17O", "quadrupole_coupling_size_MHz": 6.21, "highest_NQR_line_MHz": 1.86}, "O5": {"Vzz_1e21_V_per_m2": 9.97, "asymmetry": 0.12, "isotope": "17O", "quadrupole_coupling_size_MHz": 6.17, "highest_NQR_line_MHz": 1.85}, "O6": {"Vzz_1e21_V_per_m2": 9.41, "asymmetry": 0.07, "isotope": "17O", "quadrupole_coupling_size_MHz": 5.82, "highest_NQR_line_MHz": 1.74}, "O7": {"Vzz_1e21_V_per_m2": 9.63, "asymmetry": 0.36, "isotope": "17O", "quadrupole_coupling_size_MHz": 5.96, "highest_NQR_line_MHz": 1.75}, "O8": {"Vzz_1e21_V_per_m2": 9.45, "asymmetry": 0.51, "isotope": "17O", "quadrupole_coupling_size_MHz": 5.85, "highest_NQR_line_MHz": 1.68}}}, "structure": {"cell": {"a": 8.612, "c": 20.984}, "sites": [["Mn", "3a", 0, 0, 0], ["Mn", "3a", 0, 0, 0.142], ["Mn", "3a", 0, 0, 0.498], ["Ti", "3a", 0, 0, 0.349], ["Ti", "3a", 0, 0, 0.6437], ["Ti", "3a", 0, 0, 0.8526], ["P", "9b", 0.0351, 0.3673, 0.9118], ["P", "9b", 0.0454, 0.6735, 0.413], ["O", "9b", 0.0124, 0.2201, 0.1837], ["O", "9b", 0.0262, 0.1838, 0.919], ["O", "9b", 0.0192, 0.8382, 0.4186], ["O", "9b", 0.1458, 0.4789, 0.9704], ["O", "9b", 0.1456, 0.6717, 0.4739], ["O", "9b", 0.1691, 0.7027, 0.3562], ["O", "9b", 0.1638, 0.7, 0.7352], ["O", "9b", 0.1571, 0.4946, 0.2472]], "relaxed_in": "r²SCAN+U (U = 1.7 eV on Mn and 1.4 eV on Ti)", "starting_structure": "a calculated one from the Materials Project"}, "ground_state": {"method": "r²SCAN+U", "program": "dft", "energy_above_hull_meV_per_atom": 14, "magnetic_order": "ferrimagnetic", "kind_of_order_is_decided_in_this_method": false}, "notes_on_the_results": {"notes": ["By Löwdin's projections, Mn1's d orbitals hold 5.18 electrons, and dxy + dx²−y² − (dxz + dyz)/2 − dz² is −0.01, with z along the axis of Vzz; Mn2's d orbitals hold 5.20 electrons, and dxy + dx²−y² − (dxz + dyz)/2 − dz² is +0.01, with z along the axis of Vzz; Mn3's d orbitals hold 5.16 electrons, and dxy + dx²−y² − (dxz + dyz)/2 − dz² is −0.02, with z along the axis of Vzz. These counts move charge from anions to cations, so they compare only between sites with like neighbours, and to about 0.03 electron. A positive imbalance makes Vzz more positive, but uneven p orbitals, which aren't counted, often outweigh it.", "The remaining notes are on the crystal's structure and ground state.", "The magnetic order is undecided, since the lowest states are too close to rank with confidence."]}, "run_times": {"this_property": ["r²SCAN+U single point with electric field gradients (36 atoms, 128 k-points, spin-polarised): 92 s on 16 vCPUs (AMD EPYC).", "r²SCAN+U single point (36 atoms, 128 k-points, spin-polarised): 1.8 min on 16 vCPUs (AMD EPYC).", "Together these used 53 vCPU-minutes."]}}